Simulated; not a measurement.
{"formula": "Sr11InSb9", "space_group": "Iba2", "property": "Bader charges", "method": {"name": "r²SCAN+rVV10, with Bader's analysis of the density", "program": "our DFT code", "known_error": "In our tests on over 100 crystals, our DFT code's and VASP's mean charges of an element differed by 0.01 e in the median, and by about 0.3 e at most, in perchlorates, where our DFT code's match a calculation with all the electrons."}, "notes": ["Sites are numbered by element in the order of the structure's list, and are given only where an element's atoms differ by 0.05 e or more.", "A Bader charge is not an oxidation state: in a salt it's usually smaller, and in an alloy it also counts how the atoms share the space.", "Our own script averages the atoms' charges, and gives any maximum of the density on a bond between two like atoms of a non-metal or metalloid to those atoms.", "The values leave out spin–orbit coupling.", "The remaining notes are on the crystal's structure and ground state.", "Without spin–orbit coupling, a narrow gap in r²SCAN+rVV10 of a compound of Sb, Te, Hg or Tl can be too wide as well as too narrow."], "values": {"mean_charges_e": {"Sr": 1.38, "In": 0.16, "Sb": -1.7}, "charges_of_unlike_sites_e": {"Sr1": 1.37, "Sr2": 1.35, "Sr3": 1.37, "Sr4": 1.4, "Sr5": 1.39, "Sr6": 1.39, "Sb1": -2.01, "Sb2": -1.43, "Sb3": -1.68, "Sb4": -1.58, "Sb5": -1.97}, "mean_basin_volumes_Å3": {"Sr": 21.5, "In": 27.1, "Sb": 50.3}}, "structure": {"cell": {"a": 12.423, "b": 13.13, "c": 17.573}, "sites": [["Sr", "4a", 0, 0, 0], ["Sr", "8c", 0.0734, 0.2777, 0.0219], ["Sr", "8c", 0.0902, 0.2727, 0.3381], ["Sr", "8c", 0.1589, 0.1739, 0.6797], ["Sr", "8c", 0.1835, 0.4464, 0.5514], ["Sr", "8c", 0.1855, 0.442, 0.8098], ["In", "4a", 0, 0, 0.2862], ["Sb", "4b", 0, 0.5, 0.4286], ["Sb", "8c", 0.0339, 0.396, 0.1828], ["Sb", "8c", 0.1291, 0.1164, 0.1767], ["Sb", "8c", 0.1464, 0.1385, 0.8684], ["Sb", "8c", 0.1766, 0.1782, 0.4974]], "relaxed_in": "r²SCAN+rVV10", "starting_structure": "a measured one from the Crystallography Open Database"}, "ground_state": {"method": "r²SCAN+rVV10", "program": "our DFT code", "energy_above_hull_meV_per_atom": 0, "magnetic_order": "none"}, "run_times": {"this_property": ["Our DFT code, r²SCAN+rVV10 single point with Bader charges (42 atoms, 3×3×3 k-mesh): 78 s on 16 vCPUs (AMD EPYC)."]}}